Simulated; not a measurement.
{"formula": "K3NO4", "space_group": "Pnma", "property": "dielectric response", "method": {"name": "r²SCAN perturbation theory, at 0 K", "program": "dft", "known_error": "In our tests against measurements, in r²SCAN, electronic permittivities of main-group and closed-shell compounds were typically 4% too high (65 crystals), and static ones under 20 were 4% off (85, mostly measured at room temperature)."}, "notes": ["The indices and the reflectance, at normal incidence, hold well below the gap and above the vibrations, and the polarisability is by Clausius and Mossotti's relation. A single permittivity is a mean over directions, and the single index and the reflectance follow from the mean electronic permittivity. The principal indices are listed lowest first, and the birefringence is their spread.", "Tensors have x along a and y in the plane of a and b, and a Born tensor is that of the atom at its site's listed position, with a row for each direction of the field. An element's sites are numbered in the structure's order.", "The listed frequencies are harmonic, at Γ and transverse, with each degenerate set given once. Stability away from Γ wasn't calculated.", "The remaining notes are on the crystal's structure and ground state.", "The gap in r²SCAN is typically 20 to 30% too narrow, by our tests."], "values": {"static_permittivity": 6.88, "electronic_permittivity": 2.45, "ionic_permittivity": 4.43, "refractive_index": 1.57, "principal_refractive_indices": [1.563, 1.564, 1.569], "birefringence": 0.006, "reflectance_below_the_gap": 0.049, "electronic_polarisability_Å3_per_formula_unit": 9.52, "static_permittivity_tensor": [[6.24, 0, 0], [0, 7.26, 0], [0, 0, 7.14]], "electronic_permittivity_tensor": [[2.46, 0, 0], [0, 2.45, 0], [0, 0, 2.44]], "born_charges_e": [{"site": "K1", "mean": 1.22, "tensor": [[1.22, 0, -0.1], [0, 1.21, 0], [-0.02, 0, 1.24]]}, {"site": "K2", "mean": 1.14, "tensor": [[1.17, 0.02, 0.05], [0.03, 1.15, 0.11], [0.03, 0.14, 1.1]]}, {"site": "N", "mean": 2.18, "tensor": [[2.16, 0, -0.05], [0, 2.23, 0], [-0.05, 0, 2.15]]}, {"site": "O1", "mean": -1.45, "tensor": [[-1.96, 0, 0.43], [0, -1.12, 0], [0.46, 0, -1.29]]}, {"site": "O2", "mean": -1.43, "tensor": [[-1.63, 0, -0.53], [0, -1.1, 0], [-0.49, 0, -1.56]]}, {"site": "O3", "mean": -1.4, "tensor": [[-1.07, -0.03, -0.09], [-0.02, -1.76, -0.5], [-0.08, -0.5, -1.37]]}], "infrared_active_frequencies_cm-1": [82, 100, 107, 110, 113, 125, 126, 127, 141, 147, 164, 177, 194, 195, 197, 202, 208, 214, 228, 237, 501, 508, 512, 617, 618, 623, 626, 634, 839, 840, 904, 904, 913, 924, 945], "permittivity_that_each_adds": [0.04, 0.0, 0.18, 0.28, 0.09, 0.27, 0.87, 0.19, 0.27, 0.01, 0.01, 0.05, 0.07, 0.04, 0.22, 0.13, 0.46, 0.51, 0.34, 0.0, 0.0, 0.0, 0.0, 0.03, 0.03, 0.03, 0.0, 0.01, 0.0, 0.0, 0.11, 0.07, 0.1, 0.03, 0.0], "other_optical_frequencies_cm-1": [63, 73, 75, 83, 87, 91, 94, 102, 105, 110, 111, 113, 116, 117, 124, 125, 139, 142, 147, 155, 155, 156, 161, 163, 165, 180, 189, 197, 198, 202, 203, 205, 208, 216, 219, 229, 246, 499, 500, 512, 516, 517, 613, 614, 623, 625, 631, 631, 637, 839, 840, 907, 916, 917, 920, 922, 945, 962], "highest_polar_longitudinal_frequency_cm-1": 972}, "structure": {"cell": {"a": 10.86, "b": 7.934, "c": 5.679}, "sites": [["K", "4c", 0.0685, 0.25, 0.1252], ["K", "8d", 0.1435, 0.0081, 0.6761], ["N", "4c", 0.384, 0.25, 0.7874], ["O", "4c", 0.2728, 0.25, 0.9074], ["O", "4c", 0.4797, 0.25, 0.9505], ["O", "8d", 0.1077, 0.6062, 0.1497]], "relaxed_in": "r²SCAN", "starting_structure": "a measured one from the Crystallography Open Database"}, "ground_state": {"method": "r²SCAN", "program": "dft", "energy_above_hull_meV_per_atom": 0, "magnetic_order": "none"}, "notes_on_the_results": {"notes": ["Of the 4.43 that the ions add to the mean permittivity, 0.87 comes from the vibration at 126 cm⁻¹ (kinetic energy 57% K and 36% O), 0.51 from that at 214 cm⁻¹ (56% K and 39% O) and 0.46 from that at 208 cm⁻¹ (53% O and 40% K). The lowest vibration that adds 0.1 or more is at 107 cm⁻¹ (55% K and 44% O), and adds 0.18. The polar vibrations' mean frequency, weighted by what each adds and taken over inverse squares, is 153 cm⁻¹.", "The lowest optical vibration's kinetic energy is 90% K, and the highest one's 80% N and 20% O.", "The structure's symmetry forbids piezoelectricity."]}, "run_times": {"this_property": ["r²SCAN DFPT Γ-point phonons, permittivity and Born charges with their ground state (32 atoms, 24 k-points, further k-points of its own for the field's response): 1.7 min on 16 vCPUs (Intel Xeon)."]}}